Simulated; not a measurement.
{"formula": "NbS2", "space_group": "P-6m2", "property": "effective masses", "method": {"name": "r²SCAN+rVV10 without spin–orbit coupling or phonons, as the bare bands' conductivity masses, averaged over each edge's carriers at 300 K", "program": "The DFT code and BoltzTraP2 26.3.1", "known_error": "Our tests don't cover masses that fail their checks, or that are from a gap under 0.1 eV."}, "notes": ["Carrier masses, by BoltzTraP2 on the DFT code's bands in r²SCAN+rVV10 without spin–orbit coupling, whose gap is 0.05 eV. They are averaged over the carriers in all of a band edge's valleys at 300 K, with one relaxation time, and over magnetic domains. The figures in these notes are only a guide, and aren't given as values.", "The magnetic cell is 4 times as large as the crystal's primitive cell. That folds the bands, so the next band can be the same one, brought from another wavevector.", "The remaining notes are on the crystal's structure and ground state.", "r²SCAN+rVV10 can choose the wrong magnetic order, or give one to a crystal that really has none."], "caution": "Some of these results are doubtful; see the notes after them.", "values": {"electron_mass_mₑ": null, "hole_mass_mₑ": null}, "structure": {"cell": {"a": 3.339, "c": 6.683}, "sites": [["Nb", "1a", 0, 0, 0], ["S", "2h", "1/3", "2/3", 0.2334]], "relaxed_in": "r²SCAN+rVV10", "starting_structure": "a calculated one from the Alexandria database"}, "ground_state": {"method": "r²SCAN+rVV10", "program": "dft", "energy_above_hull_meV_per_atom": 28, "magnetic_order": "antiferromagnetic", "kind_of_order_is_decided_in_this_method": false}, "notes_on_the_results": {"notes": ["Electrons: 2.29 mₑ in the ab plane and 1.87 along c, with a harmonic mean of 2.13. Their density-of-states mass, with all bands and valleys, is 3.06 mₑ. At the edge's own wavevector, the next band of its spin lies 0.44 eV higher. Among the states within 0.1 eV of the edge, that vertical distance falls to about 0.09 eV.", "Holes: 2.75 mₑ in the ab plane and 2.64 along c, with a harmonic mean of 2.71. Their density-of-states mass, with all bands and valleys, is 3.51 mₑ. At the edge's own wavevector, the next band of its spin lies 0.36 eV lower. Among the states within 0.1 eV of the edge, that vertical distance falls to about 0.21 eV.", "With a gap under 0.1 eV the masses are unsure, since a slight error in the levels could close it, or change a light mass greatly.", "The remaining notes are on the crystal's structure and ground state.", "The crystal lies 28 meV per atom above another structure of this formula, one from the Materials Project in space group P6_3/mmc.", "The magnetic order is undecided, since the lowest states are too close to rank with confidence.", "In its magnetic order, a distortion shifts atoms by up to 0.01 Å, which is averaged out in the structure that is given.", "Calculated moments can open a gap as narrow as this crystal's in one that is really a metal, as r²SCAN's do in TaSe₂, though a real gap may also be wider."]}, "run_times": {"this_property": ["r²SCAN+rVV10 single point with band energies, 6 runs (12 atoms, 1,000 k-points, spin-polarised): from 23 s (bands at 1 k-point) to 58 s (bands at 320 k-points) on 16 vCPUs (AMD EPYC), summing to 4.3 min.", "BoltzTraP2, band interpolation and Boltzmann transport (12 atoms, 10 bands, 531 irreducible k-points): 6 s on 4 vCPUs (Intel Xeon).", "Together these used 69 vCPU-minutes."]}}